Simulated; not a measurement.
{"formula": "C12H14N2O5", "space_group": "P-1", "property": "electric field gradients and quadrupole couplings", "method": {"name": "r²SCAN+rVV10", "program": "dft", "known_error": "In our tests on 74 crystals, 83 quadrupole couplings of various elements lay typically 10% from the measured ones, and within 25% four times in five, though small ones can be far off."}, "notes": ["The gradients are for atoms at rest. Vzz is the tensor's principal value of largest size. A coupling is the size of eQVzz/h, for the isotope's tabulated quadrupole moment Q (Stone, IAEA, INDC(NDS)-0833, 2021). A site's number counts its element's sites in the structure's order.", "Our tests had no ²H, and no ¹⁴N in a molecule. Where water or a CH₃, NH₃ or NH₄ group turns, a measured coupling is an average, and can be far smaller.", "The remaining notes are on the crystal's structure and ground state.", "In a crystal of molecules, the gap in r²SCAN+rVV10 was typically 35 to 45% narrower than by G₀W₀ in our tests."], "caution": "Some of these results are doubtful; see the notes after them.", "structure": {"cell": {"a": 6.389, "b": 6.858, "c": 13.815, "alpha": 93.97, "beta": 97.62, "gamma": 103.51}, "sites": [["C", "2i", 0.0042, 0.2643, 0.1253], ["C", "2i", 0.1299, 0.1977, 0.2131], ["C", "2i", 0.1548, 0.3287, 0.0501], ["C", "2i", 0.2168, 0.0203, 0.1811], ["C", "2i", 0.2356, 0.4303, 0.4766], ["C", "2i", 0.2519, 0.3262, 0.5584], ["C", "2i", 0.261, 0.6373, 0.4909], ["C", "2i", 0.2928, 0.4278, 0.6526], ["C", "2i", 0.2998, 0.7423, 0.5837], ["C", "2i", 0.307, 0.1959, 0.035], ["C", "2i", 0.3149, 0.636, 0.6649], ["C", "2i", 0.3157, 0.3094, 0.7385], ["H", "2i", 0.0254, 0.1522, 0.2681], ["H", "2i", 0.0643, 0.6112, 0.8521], ["H", "2i", 0.0642, 0.3356, 0.9779], ["H", "2i", 0.1334, 0.8604, 0.9073], ["H", "2i", 0.083, 0.8841, 0.1628], ["H", "2i", 0.205, 0.3537, 0.4032], ["H", "2i", 0.2327, 0.1648, 0.5494], ["H", "2i", 0.2653, 0.3233, 0.2467], ["H", "2i", 0.2591, 0.4807, 0.0721], ["H", "2i", 0.3173, 0.9032, 0.5934], ["H", "2i", 0.3321, 0.9871, 0.2393], ["H", "2i", 0.3439, 0.7149, 0.7379], ["H", "2i", 0.3643, 0.3328, 0.8807], ["H", "2i", 0.4295, 0.9691, 0.0797], ["O", "2i", 0.2109, 0.6532, 0.3233], ["O", "2i", 0.2528, 0.9291, 0.4178], ["O", "2i", 0.3111, 0.1301, 0.7292], ["O", "2i", 0.3432, 0.4189, 0.8237], ["O", "2i", 0.4146, 0.2146, 0.9645], ["N", "2i", 0.241, 0.7476, 0.4046], ["N", "2i", 0.3286, 0.0589, 0.0961]], "relaxed_in": "r²SCAN+rVV10", "starting_structure": "a measured one from the Crystallography Open Database"}, "values": {"sites": {"C1": {"Vzz_1e21_V_per_m2": 0.85, "asymmetry": 0.93}, "C2": {"Vzz_1e21_V_per_m2": -0.68, "asymmetry": 0.74}, "C3": {"Vzz_1e21_V_per_m2": 0.83, "asymmetry": 0.16}, "C4": {"Vzz_1e21_V_per_m2": 3.42, "asymmetry": 0.23}, "C5": {"Vzz_1e21_V_per_m2": 3.3, "asymmetry": 0.25}, "C6": {"Vzz_1e21_V_per_m2": 3.31, "asymmetry": 0.12}, "C7": {"Vzz_1e21_V_per_m2": -3.18, "asymmetry": 0.61}, "C8": {"Vzz_1e21_V_per_m2": 2.9, "asymmetry": 0.41}, "C9": {"Vzz_1e21_V_per_m2": 3.49, "asymmetry": 0.3}, "C10": {"Vzz_1e21_V_per_m2": 3.82, "asymmetry": 0.52}, "C11": {"Vzz_1e21_V_per_m2": 3.38, "asymmetry": 0.12}, "C12": {"Vzz_1e21_V_per_m2": 3.49, "asymmetry": 0.76}, "H1": {"Vzz_1e21_V_per_m2": 2.75, "asymmetry": 0.01, "isotope": "2H", "quadrupole_coupling_size_MHz": 0.19, "highest_NQR_line_MHz": 0.143}, "H2": {"Vzz_1e21_V_per_m2": 2.73, "asymmetry": 0.03, "isotope": "2H", "quadrupole_coupling_size_MHz": 0.188, "highest_NQR_line_MHz": 0.143}, "H3": {"Vzz_1e21_V_per_m2": 2.76, "asymmetry": 0.04, "isotope": "2H", "quadrupole_coupling_size_MHz": 0.191, "highest_NQR_line_MHz": 0.145}, "H4": {"Vzz_1e21_V_per_m2": 2.72, "asymmetry": 0.01, "isotope": "2H", "quadrupole_coupling_size_MHz": 0.188, "highest_NQR_line_MHz": 0.142}, "H5": {"Vzz_1e21_V_per_m2": 2.67, "asymmetry": 0.06, "isotope": "2H", "quadrupole_coupling_size_MHz": 0.185, "highest_NQR_line_MHz": 0.142}, "H6": {"Vzz_1e21_V_per_m2": 2.87, "asymmetry": 0.04, "isotope": "2H", "quadrupole_coupling_size_MHz": 0.198, "highest_NQR_line_MHz": 0.15}, "H7": {"Vzz_1e21_V_per_m2": 2.87, "asymmetry": 0.03, "isotope": "2H", "quadrupole_coupling_size_MHz": 0.198, "highest_NQR_line_MHz": 0.15}, "H8": {"Vzz_1e21_V_per_m2": 2.73, "asymmetry": 0.01, "isotope": "2H", "quadrupole_coupling_size_MHz": 0.189, "highest_NQR_line_MHz": 0.142}, "H9": {"Vzz_1e21_V_per_m2": 2.7, "asymmetry": 0.04, "isotope": "2H", "quadrupole_coupling_size_MHz": 0.186, "highest_NQR_line_MHz": 0.142}, "H10": {"Vzz_1e21_V_per_m2": 2.87, "asymmetry": 0.03, "isotope": "2H", "quadrupole_coupling_size_MHz": 0.198, "highest_NQR_line_MHz": 0.15}, "H11": {"Vzz_1e21_V_per_m2": 2.69, "asymmetry": 0.05, "isotope": "2H", "quadrupole_coupling_size_MHz": 0.186, "highest_NQR_line_MHz": 0.142}, "H12": {"Vzz_1e21_V_per_m2": 2.84, "asymmetry": 0.03, "isotope": "2H", "quadrupole_coupling_size_MHz": 0.196, "highest_NQR_line_MHz": 0.149}, "H13": {"Vzz_1e21_V_per_m2": 1.86, "asymmetry": 0.12, "isotope": "2H", "quadrupole_coupling_size_MHz": 0.128, "highest_NQR_line_MHz": 0.1}, "H14": {"Vzz_1e21_V_per_m2": 2.93, "asymmetry": 0.19, "isotope": "2H", "quadrupole_coupling_size_MHz": 0.203, "highest_NQR_line_MHz": 0.162}, "O1": {"Vzz_1e21_V_per_m2": -22.5, "asymmetry": 0.63, "isotope": "17O", "quadrupole_coupling_size_MHz": 13.9, "highest_NQR_line_MHz": 3.92}, "O2": {"Vzz_1e21_V_per_m2": -22.4, "asymmetry": 0.65, "isotope": "17O", "quadrupole_coupling_size_MHz": 13.8, "highest_NQR_line_MHz": 3.88}, "O3": {"Vzz_1e21_V_per_m2": -14.8, "asymmetry": 0.06, "isotope": "17O", "quadrupole_coupling_size_MHz": 9.19, "highest_NQR_line_MHz": 2.76}, "O4": {"Vzz_1e21_V_per_m2": 12.1, "asymmetry": 0.07, "isotope": "17O", "quadrupole_coupling_size_MHz": 7.51, "highest_NQR_line_MHz": 2.25}, "O5": {"Vzz_1e21_V_per_m2": -11.4, "asymmetry": 0.98, "isotope": "17O", "quadrupole_coupling_size_MHz": 7.05, "highest_NQR_line_MHz": 1.87}, "N1": {"Vzz_1e21_V_per_m2": -2.49, "asymmetry": 0.03, "Vzz_axis": "at 61° to its shortest bond (to O)", "isotope": "14N", "quadrupole_coupling_size_MHz": 1.23, "highest_NQR_line_MHz": 0.932}, "N2": {"Vzz_1e21_V_per_m2": -6.1, "asymmetry": 0.35, "Vzz_axis": "at 89° to the line to its nearest atom, an H", "isotope": "14N", "quadrupole_coupling_size_MHz": 3.01, "highest_NQR_line_MHz": 2.53}}}, "ground_state": {"method": "r²SCAN+rVV10", "program": "dft", "energy_above_hull_meV_per_atom": 256, "magnetic_order": "none"}, "notes_on_the_results": {"notes": ["By Löwdin's projections, N1's p orbital along the axis of Vzz holds 1.13 electrons, and the two across it 1.06 each on average; N2's p orbital along the axis of Vzz holds 1.56 electrons, and the two across it 1.25 each on average. These counts move charge from anions to cations, so they compare only between sites with like neighbours, and to about 0.03 electron. In our tests such counts followed large changes of a gradient, but not always those of about 10%.", "Where the asymmetry is near 1, Vzz's sign and axis say little.", "The remaining notes are on the crystal's structure and ground state.", "Its volume ends 7% smaller than in the measured structure from which it began. The calculation leaves out thermal and zero-point expansion."]}, "run_times": {"this_property": ["r²SCAN+rVV10 single point with electric field gradients (66 atoms, 72 k-points): 30 s on 16 vCPUs (AMD EPYC).", "r²SCAN+rVV10 single point (66 atoms, 72 k-points): 33 s on 16 vCPUs (AMD EPYC).", "Together these used 17 vCPU-minutes."]}}